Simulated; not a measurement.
{"film": "amorphous Hf₂Si₂O₅N₂", "guest": "Mg", "method": "Plane-wave PAW DFT in our DFT code, at Γ, in fixed periodic cells with one added atom of the guest. Many starts were proposed by a learned potential, and r²SCAN found every structure here, with a cutoff of 330 eV, coarse grids and a held total spin. Energies are single points at those structures, with a free spin and the program's search for lower electronic states, in r²SCAN, r²SCAN+rVV10 and PBEsol at 570 eV, and in HSE06 and DD-PBE0 at 510 eV. (The cutoffs are smooth, and the program's warnings quote their upper ends, 10% higher.) Another method may prefer another site, spin or path than r²SCAN's. DD-PBE0 is PBE0 with 1/ε∞ of exact exchange, here 0.27. A full shell with a wide gap was tested for a magnetic state only in r²SCAN. There is no spin–orbit coupling, and no thermal or zero-point term. A cell's highest filled and lowest empty Kohn–Sham levels are given where they lie at the guest, shifted for its images, which can put them outside the gap.", "cells": "The film is modelled by 6 periodic cells, with no surface, which were chosen from 12 for a low energy, a wide gap and few dangling bonds. First the learned potential PET-MAD-S 1.6 quenched them from the melt at a median rate of about 70 K/ps, with springs to keep hot anions from pairing. r²SCAN, in an earlier build of our DFT code, then aged each by keeping whichever of over 100 local disturbances lowered it, and r²SCAN+rVV10 relaxed it to zero stress. This record uses 2 of them.", "check_against_measurements": "We found no measured energy of solution or charge level to check these against. Ten ions' bonds in silica, two silicate glasses and As₂Se₃ were a mean of 3.7% from those in X-ray absorption, and mostly too long, which missed our mark of 3%. The measured ions have compensating charges nearby, which these lack, and six are in a glass of another composition.", "known_errors": "Cells scatter by a median 0.14 eV, and in 10 trials another seed's first search moved the stablest energy by a mean of 0.15 eV (each about 6% of a typical one), and at worst by 0.65 eV. In cells four times as large, 9 energies at charge +1 moved by a mean of 0.02 eV (about 1%), 16 at +2 by 0.10 eV (2%), and 10 at higher charges by 0.25 eV (5%), and at worst by 0.53 eV. About a tenth of charged sites have a potential that is centred away from the guest, and can be further off. VASP's r²SCAN, at the same structures, differed from 21 energies of solution by a mean of 0.04 eV (1.5%). A search twice as hard found a site over 0.1 eV lower for 16 of 81 charges, and ended that much higher for 3. Real films have rarer and deeper sites, and other defects, than a few small cells do, and their density may differ.", "film_alone": {"atoms_in_a_cell": {"Hf": 20, "N": 20, "O": 50, "Si": 20}, "density_g_per_cm3": 6.31, "r²SCAN_permittivity_at_Γ_as_a_median_of_three_cells": {"static": 11.9, "optical": 3.76}, "gap_at_Γ_eV": {"r²SCAN": 3.48, "r²SCAN+rVV10": 3.44, "PBEsol": 3.03, "HSE06": 4.38, "DD-PBE0": 5.3}}, "definitions": "An energy of solution is that of moving one atom from its own crystal (hcp Mg, relaxed in each semilocal method on a dense mesh), or from the vacuum, to the lowest site found in a cell. Any electrons go to or from the middle of that method's gap. A real contact sets another Fermi level, and each eV higher adds the charge × 1 eV, so a negative energy needn't mean that the metal dissolves. A charge is the whole cell's, and needn't be the guest's oxidation state. Its images are corrected by Kumagai and Oba's scheme. Charges from 0 to +2 were tried. A learned potential relaxed over 100 starts in a cell, in its voids and its bonds, and at each charge r²SCAN relaxed the lowest few and some others. The guest replaces no atom, so a slow reaction with the film could end lower. A charge has values only if r²SCAN leaves no loose electron, hole or spin in the film in at least half of the cells, though the film's own bonds may take up or give a pair of electrons. A level under 0 or over the gap lies in a band. Two of the film's atoms count as bonded up to 0.33 Å over their covalent radii's sum, unless both are Si, Ge, B or P and they share two or more N, O or C neighbours. A bond is listed as broken or made only if their distance also changes by over 0.5 Å, and a metal's contacts with metals, Si or Ge aren't listed.", "stablest_charge_at_mid-gap": {"r²SCAN": "+2", "r²SCAN+rVV10": "+2", "PBEsol": "+2", "HSE06": "+2", "DD-PBE0": "+2"}, "its_mean_energy_of_solution_eV": {"from_its_crystal": {"r²SCAN": -2.16, "r²SCAN+rVV10": -2.35, "PBEsol": -2.09}, "from_the_free_atom": {"r²SCAN": -3.87, "r²SCAN+rVV10": -4.17, "PBEsol": -3.81, "HSE06": -3.75, "DD-PBE0": -3.84}}, "mean_charge_levels_over_the_valence_edge_eV": {"r²SCAN": {"+2/0": 2.48}, "r²SCAN+rVV10": {"+2/0": 2.46}, "PBEsol": {"+2/0": 2.24}, "HSE06": {"+2/0": 3.09}, "DD-PBE0": {"+2/0": 3.58}}, "methods_agree_on": {"the_stablest_charge": true, "the_sign_from_its_crystal": true, "the_sign_from_the_free_atom": true}, "by_charge": {"0": {"mean_from_its_crystal_eV": {"r²SCAN": -0.68, "r²SCAN+rVV10": -0.88, "PBEsol": -0.63}, "mean_from_the_free_atom_eV": {"r²SCAN": -2.39, "r²SCAN+rVV10": -2.69, "PBEsol": -2.35, "HSE06": -1.94, "DD-PBE0": -1.98}, "r²SCAN_lowest_sites": {"cell 1": {"from_its_crystal_eV": -0.84, "film's_bonds_changed": {"broken": {"Hf–O": 3, "Hf–N": 2, "Si–O": 1}, "made": {"Hf–N": 2, "Hf–O": 6}}, "neighbours_Å": "O 1.90, O 2.04, N 2.15, O 2.24, N 2.69", "guest's_Bader_charge_e": 1.76, "cell's_moment_μB": 0, "atoms_within_3.6_Å_of_the_guest_xyz": "O -0.76 1.73 0.22; O 1.97 0.41 -0.29; N -1.17 -0.03 -1.81; O 0.95 -1.94 0.59; N -2.12 -1.64 0.16; Si -1.87 -1.58 -1.56; Hf 2.62 -1.55 -0.70; Hf -0.74 -3.03 0.57; O -0.77 -1.87 2.45; N 1.70 0.13 2.70; O -0.73 -2.85 -1.52; O 1.61 -1.72 -2.33; Si -0.45 0.34 -3.35; Hf -2.29 2.00 -1.55; Si -1.36 2.97 1.05; Hf 2.57 2.29 -0.96; O -3.54 0.53 0.03; Hf 1.29 -1.90 2.76"}, "cell 2": {"from_its_crystal_eV": -0.52, "film's_bonds_changed": {"broken": {"Hf–O": 1}, "made": {"Hf–O": 1}}, "neighbours_Å": "O 2.07, O 2.08, O 2.13, O 2.47, Hf 3.19, Hf 3.51", "guest's_Bader_charge_e": 1.52, "cell's_moment_μB": 0, "highest_filled_level": {"over_the_film's_valence_edge_eV": 1.68, "share_on_the_guest": 0.33}, "atoms_within_3.6_Å_of_the_guest_xyz": "O 0.33 1.29 1.59; O 0.61 1.76 -0.92; O -1.36 0.40 -1.59; O -1.97 0.34 1.45; Si -0.67 1.89 -1.85; Si -0.94 0.98 2.53; Hf 1.63 -2.59 0.92; O 2.91 1.47 0.02; Hf 1.48 2.82 0.81; Si -1.82 -0.85 -2.61; O 3.11 -1.23 0.66; O -2.98 -1.77 0.43; Si -3.37 -0.28 0.92; Hf 3.23 -0.26 -1.35"}}}, "+2": {"mean_from_its_crystal_eV": {"r²SCAN": -2.16, "r²SCAN+rVV10": -2.35, "PBEsol": -2.09}, "mean_from_the_free_atom_eV": {"r²SCAN": -3.87, "r²SCAN+rVV10": -4.17, "PBEsol": -3.81, "HSE06": -3.75, "DD-PBE0": -3.84}, "r²SCAN_lowest_sites": {"cell 1": {"from_its_crystal_eV": -2.18, "charge_correction_in_that_eV": 0.33, "film's_bonds_changed": {"broken": {"Hf–O": 2, "Hf–N": 2}, "made": {"Hf–O": 3, "Hf–N": 1}}, "neighbours_Å": "O 2.00, O 2.06, N 2.08, N 2.23", "guest's_Bader_charge_e": 1.75, "cell's_moment_μB": 0, "atoms_within_3.6_Å_of_the_guest_xyz": "O -1.67 -0.09 1.10; O 1.03 -1.53 0.92; N 0.77 1.93 -0.17; N -1.27 0.06 -1.84; O 1.44 0.85 2.34; O -0.11 -2.40 -1.59; Si -1.51 -1.63 -2.11; Si -0.12 3.02 0.75; O 2.08 -1.11 -2.09; Hf 2.64 1.56 0.79; O -1.19 2.33 1.84; Hf -3.18 0.14 -0.43; Si -2.20 1.03 2.16; Hf 0.78 -3.21 0.06; Si -0.79 1.35 -2.92; O 3.02 1.06 -1.15; O 0.93 1.13 -3.10; N -2.72 -2.04 -0.98"}, "cell 2": {"from_its_crystal_eV": -2.15, "charge_correction_in_that_eV": 0.53, "film's_bonds_changed": "none", "neighbours_Å": "O 1.98, O 2.03, O 2.13, O 2.14, N 2.27, O 2.32", "guest's_Bader_charge_e": 1.75, "cell's_moment_μB": 0, "atoms_within_3.6_Å_of_the_guest_xyz": "O -0.81 -1.80 0.08; O -0.12 0.79 -1.86; O -1.89 0.92 0.35; O 1.61 -0.72 1.20; N 1.23 1.83 0.53; O -0.64 -0.20 2.21; O 1.00 -1.48 -2.20; Si -2.20 0.26 1.81; Si 1.17 0.13 -2.61; Hf 1.08 1.07 2.47; Hf -1.76 2.09 -1.31; Si 2.66 1.60 -0.43; Hf 0.61 -2.13 2.41; N 2.60 0.71 -1.92; Hf 0.32 -3.14 -1.06"}}}}, "charges_with_no_value": {"+1": "In r²SCAN an electron lies in the film, away from the guest, in most or all of the cells."}, "run_times": ["the guest's starting places, by geometry alone, 2 runs: 9 s each on 4 vCPUs (AMD EPYC 9755).", "relaxations with a learned potential, and not DFT, 12 runs (111 atoms): 5 to 31 s each on one shared H100.", "relaxations at each charge, in r²SCAN at the searches' cutoff, in our DFT code, 2 runs (111 atoms): 53 to 59 s each on one H100.", "single points in r²SCAN, then r²SCAN+rVV10, then PBEsol, with the search for lower states, in our DFT code, 6 runs (110 to 111 atoms): 100 to 350 s each on 8 vCPUs (AMD EPYC, AMD EPYC 9755).", "single points in HSE06, then DD-PBE0, with the search for lower states, in our DFT code, 2 runs (110 atoms): 17 to 23 s each on one H200.", "relaxations at each charge, in r²SCAN at the searches' cutoff, in our DFT code (111 atoms): 123 s on 4 vCPUs (AMD EPYC 9755).", "single points in HSE06, then DD-PBE0, with the search for lower states, in our DFT code, 4 runs (111 atoms): 18 to 25 s each on one H100.", "relaxations of the film with the guest taken out, in r²SCAN at the searches' cutoff, in our DFT code, 2 runs (110 atoms): 255 to 287 s each on 4 vCPUs (AMD EPYC 9755).", "single points in r²SCAN, with the search for lower states, in our DFT code (110 atoms): 136 s on 8 vCPUs (AMD EPYC 9755).", "the free atom in r²SCAN, in our DFT code (1 atoms): 39 s on 8 vCPUs (AMD EPYC).", "the free atom in r²SCAN+rVV10, in our DFT code (1 atoms): 51 s on 8 vCPUs (AMD EPYC).", "the free atom in PBEsol, in our DFT code (1 atoms): 7 s on 8 vCPUs (AMD EPYC).", "the free atom in HSE06, in our DFT code (1 atoms): 27 s on 8 vCPUs (AMD EPYC).", "the free atom in DD-PBE0, in our DFT code (1 atoms): 29 s on 8 vCPUs (AMD EPYC).", "the guest's own crystal, relaxed in r²SCAN, in our DFT code (2 atoms): 18 s on 8 vCPUs (AMD EPYC).", "the guest's own crystal, relaxed in r²SCAN+rVV10, in our DFT code (2 atoms): 13 s on 8 vCPUs (AMD EPYC).", "the guest's own crystal, relaxed in PBEsol, in our DFT code (2 atoms): 9 s on 8 vCPUs (AMD EPYC)."]}